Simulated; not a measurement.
{"material": "amorphous Ga₀.₇Zr₀.₃O₁.₆₅ on Ge", "family": "amorphous insulators on silicon, germanium and other cubic channels", "design": {"channel": "Ge", "host": "Ga", "guest": "Zr", "share": 0.3, "nitrogen": 0}, "what": "one periodic stack of amorphous Ga₀.₇Zr₀.₃O₁.₆₅ and Ge(001), with two interfaces", "formula": "Ga38Zr16Ge88O105", "method": "A stack is periodic, with two abrupt interfaces on Ge(001), and has no native oxide, interlayer, hydrogen or fixed charge. The insulator has just enough extra anions to take the electrons of the faces' cut bonds. The insulator was melted and quenched between the faces by the learned potential PET-MAD, with every mass set to 25 u, under restraints that keep the channel whole, its back bonds free of anions, the anions apart and the film unpolarised. Then r²SCAN relaxed it for up to about eight steps at one k-point, with the channel's inner planes held, and lined up the two sides by the potentials at their atoms. The insulator's edges are medians over 6 cells of the glass alone, which PET-MAD quenched and r²SCAN relaxed. They are from PBE0 with 1/ε∞ of exact exchange, in one snapshot of PET-MAD's zero-point and 300 K vibrations. The channel's edges are HSE06's at r²SCAN's lattice, with the valence edge raised as spin–orbit coupling raises r²SCAN's. The code is our DFT code, but for the channel's lattice and spin–orbit shift and the glass's ε∞, which are VASP's.", "check_against_measurements": {"summary": "This method failed its check, against internal photoemission from one group on 12 channels and photoemission from seven groups on silicon. Between channels, a change in the insulator's conduction edge over the channel's valence edge was 0.68 eV off (root mean square), where 0.5 was allowed and predicting no change gives 0.70. A change of insulator was 0.69 eV off for electrons, against 0.64, and 0.87 for holes, against 0.92. Without silica, both were about twice as far off as predicting no change. Against internal photoemission, the conduction edges of insulators other than silica lay 0.5 eV too low on silicon, on average, and 0.5 eV too high on germanium. Barriers for holes were 0.7 eV too high on average, and Al₂O₃'s and HfO₂'s on silicon 0.9 to 2.3 eV too high. Nine of the alloy channels weren't compared, SiGe among them. The channel's gap, which the barrier for electrons subtracts, is unchecked, as are the density, the permittivity and the bonds.", "properties": {}}, "caveats": ["The potential feels no long-range field, and it sets where the ions near the interface end up, and so the interface's dipole. Melting eight pairs again in r²SCAN moved their mean barriers by up to 0.7 eV, and the standard errors leave that out.", "A stack has a gap if r²SCAN gives it over 0.3 eV at its one k-point. The others are averaged in, and the mean is unsound if they are the majority.", "By our own rule, a cell is partly crystallised if its cations' strongest Bragg peak is over half a perfect crystal's. Glassy ones have 0.15 to 0.4 of it, and some lie between.", "The hybrid's gaps of these glasses can miss those of real films by about 2 eV either way. Silica's is 9.9 eV against a measured 8.9 (Afanas'ev and Stesmans, 2000)."], "this_stack": {"electron_barrier_ev": 0.882, "hole_barrier_ev": 3.8, "r2scan_gap_at_one_k_point_ev": 0.684}, "mean_of_all_stacks": {"electron_barrier_ev": 1.096, "hole_barrier_ev": 3.588, "percent_with_a_gap": 100.0}, "partly_crystallised": false, "strongest_bragg_peak_of_the_cations": 0.171, "mean_atom_of_the_channel_faces": {"bonds_to_insulator_anions": 2.125, "bonds_to_insulator_cations": 0.062, "bonds_along_the_face": 0.0, "share_with_under_four_bonds": 0.0}, "largest_force_left_ev_angstrom": 0.067, "quench_ps": 14.7, "structure_from_learned_potential": {"lattice_angstrom": [[11.361, 0.0, 0.0], [0.0, 11.361, 0.0], [0.0, 0.0, 32.443]], "sites_fractional": [["Ge", 0.9964, 0.9973, 0.4401], ["Ge", 0.2292, 0.2241, 0.4336], ["Ge", 0.0287, 0.5217, 0.4327], ["Ge", 0.249, 0.7216, 0.4442], ["Ge", 0.5201, 0.0162, 0.4339], ["Ge", 0.7324, 0.2206, 0.4398], ["Ge", 0.5087, 0.5208, 0.46], ["Ge", 0.7747, 0.757, 0.4391], ["Ge", 0.1265, 0.3711, 0.3917], ["Ge", 0.3806, 0.1252, 0.3916], ["Ge", 0.1326, 0.869, 0.3999], ["Ge", 0.3863, 0.6114, 0.3978], ["Ge", 0.6207, 0.3827, 0.4034], ["Ge", 0.8712, 0.1178, 0.3938], ["Ge", 0.6277, 0.8646, 0.3958], ["Ge", 0.8818, 0.6274, 0.392], ["Ge", 0.9955, 0.2467, 0.3507], ["Ge", 0.2492, 0.9967, 0.352], ["Ge", 0.0066, 0.7552, 0.3509], ["Ge", 0.2537, 0.501, 0.3509], ["Ge", 0.5051, 0.26, 0.3523], ["Ge", 0.7472, 0.9934, 0.3507], ["Ge", 0.4972, 0.745, 0.3522], ["Ge", 0.7475, 0.497, 0.3534], ["Ge", 0.125, 0.125, 0.3064], ["Ge", 0.375, 0.375, 0.3064], ["Ge", 0.125, 0.625, 0.3064], ["Ge", 0.375, 0.875, 0.3064], ["Ge", 0.625, 0.125, 0.3064], ["Ge", 0.875, 0.375, 0.3064], ["Ge", 0.625, 0.625, 0.3064], ["Ge", 0.875, 0.875, 0.3064], ["Ge", 0.0, 0.0, 0.2626], ["Ge", 0.25, 0.25, 0.2626], ["Ge", 0.0, 0.5, 0.2626], ["Ge", 0.25, 0.75, 0.2626], ["Ge", 0.5, 0.0, 0.2626], ["Ge", 0.75, 0.25, 0.2626], ["Ge", 0.5, 0.5, 0.2626], ["Ge", 0.75, 0.75, 0.2626], ["Ge", 0.125, 0.375, 0.2189], ["Ge", 0.375, 0.125, 0.2189], ["Ge", 0.125, 0.875, 0.2189], ["Ge", 0.375, 0.625, 0.2189], ["Ge", 0.625, 0.375, 0.2189], ["Ge", 0.875, 0.125, 0.2189], ["Ge", 0.625, 0.875, 0.2189], ["Ge", 0.875, 0.625, 0.2189], ["Ge", 0.0, 0.25, 0.1751], ["Ge", 0.25, 0.0, 0.1751], ["Ge", 0.0, 0.75, 0.1751], ["Ge", 0.25, 0.5, 0.1751], ["Ge", 0.5, 0.25, 0.1751], ["Ge", 0.75, 0.0, 0.1751], ["Ge", 0.5, 0.75, 0.1751], ["Ge", 0.75, 0.5, 0.1751], ["Ge", 0.125, 0.125, 0.1313], ["Ge", 0.375, 0.375, 0.1313], ["Ge", 0.125, 0.625, 0.1313], ["Ge", 0.375, 0.875, 0.1313], ["Ge", 0.625, 0.125, 0.1313], ["Ge", 0.875, 0.375, 0.1313], ["Ge", 0.625, 0.625, 0.1313], ["Ge", 0.875, 0.875, 0.1313], ["Ge", 0.9953, 0.0027, 0.087], ["Ge", 0.245, 0.2574, 0.0899], ["Ge", 0.9897, 0.5088, 0.0864], ["Ge", 0.2465, 0.7612, 0.0886], ["Ge", 0.4962, 0.0069, 0.0819], ["Ge", 0.7482, 0.2523, 0.0853], ["Ge", 0.502, 0.4997, 0.0899], ["Ge", 0.7439, 0.7604, 0.0824], ["Ge", 0.1215, 0.3818, 0.0485], ["Ge", 0.3714, 0.1561, 0.0422], ["Ge", 0.13, 0.8929, 0.0426], ["Ge", 0.3804, 0.6337, 0.0525], ["Ge", 0.6271, 0.3897, 0.0433], ["Ge", 0.868, 0.1203, 0.0415], ["Ge", 0.6157, 0.8819, 0.0324], ["Ge", 0.878, 0.6399, 0.0374], ["Ge", 0.0049, 0.2521, 0.0057], ["Ge", 0.2237, 0.0581, 0.9998], ["Ge", 0.0492, 0.7362, 0.999], ["Ge", 0.2529, 0.5142, 0.0121], ["Ge", 0.5051, 0.2754, 0.9951], ["Ge", 0.7704, 0.9904, 0.9882], ["Ge", 0.4848, 0.7271, 0.9959], ["Ge", 0.7185, 0.5379, 0.9975], ["O", 0.1304, 0.0054, 0.8071], ["O", 0.7274, 0.5948, 0.7557], ["O", 0.245, 0.2614, 0.487], ["Ga", 0.171, 0.7883, 0.5942], ["O", 0.7695, 0.5833, 0.5565], ["O", 0.8715, 0.2388, 0.8304], ["O", 0.6351, 0.8344, 0.7102], ["Ga", 0.1223, 0.1165, 0.5102], ["O", 0.2086, 0.6351, 0.5793], ["Zr", 0.6098, 0.148, 0.9212], ["O", 0.2337, 0.7756, 0.6483], ["O", 0.3687, 0.4909, 0.4886], ["O", 0.908, 0.4633, 0.7155], ["Zr", 0.9556, 0.2382, 0.609], ["Zr", 0.8919, 0.8407, 0.8294], ["Ga", 0.2401, 0.7238, 0.9278], ["O", 0.7128, 0.8588, 0.825], ["O", 0.6465, 0.3565, 0.7978], ["Ga", 0.7917, 0.1812, 0.5361], ["O", 0.0011, 0.9994, 0.4972], ["O", 0.2825, 0.6681, 0.7152], ["Ga", 0.1389, 0.8685, 0.7733], ["O", 0.9594, 0.9556, 0.8782], ["Ga", 0.6197, 0.5648, 0.6478], ["Zr", 0.3091, 0.8865, 0.6945], ["Zr", 0.4177, 0.7073, 0.6157], ["O", 0.2237, 0.5828, 0.9052], ["Zr", 0.9072, 0.95, 0.609], ["Ga", 0.977, 0.3642, 0.8415], ["O", 0.8402, 0.8098, 0.7583], ["O", 0.9672, 0.4721, 0.4811], ["O", 0.9936, 0.2587, 0.8955], ["O", 0.7454, 0.4691, 0.9488], ["O", 0.8501, 0.6542, 0.8214], ["Ga", 0.657, 0.9382, 0.5631], ["O", 0.0419, 0.6367, 0.6419], ["O", 0.8123, 0.3039, 0.5736], ["Zr", 0.1013, 0.3139, 0.7599], ["Zr", 0.555, 0.9561, 0.843], ["Ga", 0.3383, 0.3546, 0.5198], ["O", 0.7495, 0.0532, 0.9386], ["O", 0.5272, 0.3179, 0.9409], ["Ga", 0.0631, 0.3893, 0.5199], ["Zr", 0.911, 0.5968, 0.7674], ["O", 0.5688, 0.1741, 0.6285], ["O", 0.9282, 0.3445, 0.9726], ["O", 0.096, 0.2508, 0.696], ["O", 0.117, 0.121, 0.4501], ["Ga", 0.9085, 0.5685, 0.6705], ["Ga", 0.281, 0.0553, 0.7927], ["O", 0.6683, 0.4295, 0.6226], ["O", 0.6432, 0.1182, 0.8523], ["O", 0.6745, 0.3303, 0.7047], ["Ga", 0.7003, 0.7996, 0.659], ["O", 0.5439, 0.9216, 0.779], ["Zr", 0.3761, 0.923, 0.5303], ["O", 0.9127, 0.4682, 0.8813], ["O", 0.0413, 0.2374, 0.5365], ["O", 0.9235, 0.2374, 0.7483], ["Ga", 0.8418, 0.3178, 0.709], ["O", 0.6208, 0.1192, 0.4557], ["O", 0.2099, 0.4462, 0.5414], ["Ga", 0.5211, 0.171, 0.572], ["Zr", 0.3442, 0.5028, 0.7086], ["O", 0.9005, 0.0144, 0.8056], ["O", 0.3227, 0.8235, 0.578], ["O", 0.9974, 0.7237, 0.5213], ["Ga", 0.8629, 0.0866, 0.7571], ["O", 0.484, 0.1722, 0.7516], ["Zr", 0.3094, 0.9935, 0.8948], ["Ga", 0.0785, 0.0875, 0.6894], ["Ga", 0.5325, 0.6505, 0.8645], ["O", 0.7583, 0.6341, 0.667], ["O", 0.4421, 0.8567, 0.6508], ["O", 0.7687, 0.6846, 0.4881], ["O", 0.2463, 0.8414, 0.8893], ["O", 0.1628, 0.0971, 0.8858], ["O", 0.8635, 0.8543, 0.662], ["O", 0.2939, 0.9159, 0.758], ["O", 0.1221, 0.3156, 0.6125], ["O", 0.349, 0.4536, 0.9758], ["O", 0.2375, 0.0485, 0.6841], ["Ga", 0.6092, 0.449, 0.9144], ["O", 0.4924, 0.4509, 0.7452], ["Ga", 0.949, 0.8605, 0.924], ["O", 0.5602, 0.8321, 0.5392], ["O", 0.8312, 0.2417, 0.6572], ["O", 0.8709, 0.8739, 0.4568], ["O", 0.0372, 0.7667, 0.7965], ["O", 0.216, 0.433, 0.7433], ["O", 0.4939, 0.0289, 0.9035], ["Ga", 0.3031, 0.6049, 0.5294], ["O", 0.8156, 0.2362, 0.4853], ["O", 0.8862, 0.8899, 0.9749], ["O", 0.1168, 0.8459, 0.7134], ["Ga", 0.2053, 0.3214, 0.6616], ["O", 0.1162, 0.1691, 0.9744], ["O", 0.6018, 0.4827, 0.5026], ["O", 0.3828, 0.03, 0.8342], ["O", 0.5989, 0.6266, 0.9775], ["O", 0.7123, 0.3106, 0.8944], ["O", 0.969, 0.01, 0.7219], ["O", 0.0466, 0.8788, 0.5879], ["O", 0.5106, 0.8066, 0.8697], ["O", 0.46, 0.0319, 0.6936], ["O", 0.1417, 0.6097, 0.4548], ["Ga", 0.5728, 0.3025, 0.7481], ["O", 0.9958, 0.4556, 0.7931], ["O", 0.2908, 0.7474, 0.4978], ["Zr", 0.1058, 0.5029, 0.6042], ["Ga", 0.6063, 0.5146, 0.7817], ["Ga", 0.9224, 0.8599, 0.5133], ["Ga", 0.1444, 0.2326, 0.9178], ["Ga", 0.5197, 0.0031, 0.6376], ["O", 0.0966, 0.259, 0.8195], ["O", 0.22, 0.4851, 0.6578], ["Ga", 0.8283, 0.6057, 0.875], ["O", 0.1609, 0.6261, 0.9903], ["O", 0.4597, 0.0214, 0.582], ["O", 0.5326, 0.6746, 0.4706], ["O", 0.4395, 0.9668, 0.4757], ["O", 0.6729, 0.5707, 0.8788], ["Zr", 0.6659, 0.7773, 0.7693], ["O", 0.2935, 0.0152, 0.9557], ["Ga", 0.5728, 0.0278, 0.7377], ["O", 0.6534, 0.0997, 0.5468], ["O", 0.875, 0.753, 0.8903], ["O", 0.4467, 0.6193, 0.5601], ["O", 0.8139, 0.8867, 0.5561], ["Ga", 0.1371, 0.6894, 0.6872], ["O", 0.7136, 0.1004, 0.7394], ["O", 0.2696, 0.3182, 0.9078], ["O", 0.353, 0.2993, 0.6829], ["O", 0.925, 0.4458, 0.6294], ["O", 0.6717, 0.94, 0.6229], ["Ga", 0.8644, 0.3577, 0.9214], ["O", 0.2407, 0.0272, 0.5298], ["O", 0.0078, 0.0826, 0.6382], ["Ga", 0.3218, 0.4657, 0.9182], ["O", 0.2442, 0.1778, 0.7574], ["Ga", 0.94, 0.8449, 0.7133], ["O", 0.6006, 0.709, 0.6188], ["Ga", 0.8058, 0.4582, 0.5884], ["Ga", 0.3532, 0.1624, 0.7132], ["Zr", 0.6104, 0.6499, 0.5267], ["O", 0.9822, 0.4881, 0.5571], ["Ga", 0.7158, 0.2557, 0.8382], ["O", 0.3808, 0.7533, 0.958], ["Ga", 0.6716, 0.2816, 0.6485], ["O", 0.4681, 0.5162, 0.8931], ["O", 0.5842, 0.1429, 0.9843], ["Zr", 0.0132, 0.105, 0.8461], ["O", 0.9817, 0.6731, 0.7143], ["O", 0.5511, 0.6474, 0.806], ["Ga", 0.8991, 0.5998, 0.5189], ["O", 0.0794, 0.7854, 0.947], ["O", 0.4416, 0.2934, 0.5543], ["O", 0.46, 0.5682, 0.6605], ["O", 0.8859, 0.1, 0.5747]]}, "structure_after_r2scan": {"lattice_angstrom": [[11.361, 0.0, 0.0], [0.0, 11.361, 0.0], [0.0, 0.0, 32.443]], "sites_fractional": [["Ge", 0.9936, 0.9961, 0.4381], ["Ge", 0.2293, 0.2203, 0.432], ["Ge", 0.0267, 0.5194, 0.4308], ["Ge", 0.2436, 0.7202, 0.4417], ["Ge", 0.5178, 0.0148, 0.4333], ["Ge", 0.7312, 0.2186, 0.4379], ["Ge", 0.5035, 0.5178, 0.455], ["Ge", 0.7725, 0.7533, 0.4371], ["Ge", 0.1265, 0.3691, 0.3913], ["Ge", 0.38, 0.1227, 0.3905], ["Ge", 0.1293, 0.8692, 0.3997], ["Ge", 0.3824, 0.612, 0.3971], ["Ge", 0.6211, 0.3816, 0.4037], ["Ge", 0.8693, 0.1168, 0.3929], ["Ge", 0.6243, 0.8626, 0.396], ["Ge", 0.8802, 0.6252, 0.3906], ["Ge", 0.995, 0.2453, 0.3499], ["Ge", 0.2474, 0.9951, 0.3511], ["Ge", 0.0062, 0.7544, 0.3501], ["Ge", 0.2525, 0.5008, 0.3501], ["Ge", 0.5053, 0.2594, 0.3517], ["Ge", 0.7455, 0.9913, 0.3501], ["Ge", 0.4954, 0.7439, 0.3513], ["Ge", 0.7457, 0.4947, 0.3522], ["Ge", 0.125, 0.125, 0.3064], ["Ge", 0.375, 0.375, 0.3064], ["Ge", 0.125, 0.625, 0.3064], ["Ge", 0.375, 0.875, 0.3064], ["Ge", 0.625, 0.125, 0.3064], ["Ge", 0.875, 0.375, 0.3064], ["Ge", 0.625, 0.625, 0.3064], ["Ge", 0.875, 0.875, 0.3064], ["Ge", 0.0, 0.0, 0.2626], ["Ge", 0.25, 0.25, 0.2626], ["Ge", 0.0, 0.5, 0.2626], ["Ge", 0.25, 0.75, 0.2626], ["Ge", 0.5, 0.0, 0.2626], ["Ge", 0.75, 0.25, 0.2626], ["Ge", 0.5, 0.5, 0.2626], ["Ge", 0.75, 0.75, 0.2626], ["Ge", 0.125, 0.375, 0.2189], ["Ge", 0.375, 0.125, 0.2189], ["Ge", 0.125, 0.875, 0.2189], ["Ge", 0.375, 0.625, 0.2189], ["Ge", 0.625, 0.375, 0.2189], ["Ge", 0.875, 0.125, 0.2189], ["Ge", 0.625, 0.875, 0.2189], ["Ge", 0.875, 0.625, 0.2189], ["Ge", 0.0, 0.25, 0.1751], ["Ge", 0.25, 0.0, 0.1751], ["Ge", 0.0, 0.75, 0.1751], ["Ge", 0.25, 0.5, 0.1751], ["Ge", 0.5, 0.25, 0.1751], ["Ge", 0.75, 0.0, 0.1751], ["Ge", 0.5, 0.75, 0.1751], ["Ge", 0.75, 0.5, 0.1751], ["Ge", 0.125, 0.125, 0.1313], ["Ge", 0.375, 0.375, 0.1313], ["Ge", 0.125, 0.625, 0.1313], ["Ge", 0.375, 0.875, 0.1313], ["Ge", 0.625, 0.125, 0.1313], ["Ge", 0.875, 0.375, 0.1313], ["Ge", 0.625, 0.625, 0.1313], ["Ge", 0.875, 0.875, 0.1313], ["Ge", 0.9968, 0.9996, 0.0871], ["Ge", 0.2468, 0.2555, 0.0899], ["Ge", 0.9914, 0.5052, 0.0866], ["Ge", 0.2495, 0.7577, 0.0886], ["Ge", 0.4982, 0.0031, 0.0823], ["Ge", 0.751, 0.2482, 0.0856], ["Ge", 0.5043, 0.4965, 0.0902], ["Ge", 0.7458, 0.7565, 0.0821], ["Ge", 0.122, 0.3782, 0.0477], ["Ge", 0.3702, 0.1478, 0.0424], ["Ge", 0.1291, 0.8857, 0.0425], ["Ge", 0.3809, 0.6273, 0.0521], ["Ge", 0.6263, 0.3807, 0.0432], ["Ge", 0.8693, 0.1147, 0.0407], ["Ge", 0.6152, 0.8752, 0.0321], ["Ge", 0.8778, 0.6312, 0.0365], ["Ge", 0.0077, 0.2443, 0.0056], ["Ge", 0.2246, 0.0476, 0.0003], ["Ge", 0.0489, 0.7287, 0.9994], ["Ge", 0.255, 0.5079, 0.0113], ["Ge", 0.5082, 0.2586, 0.9961], ["Ge", 0.7703, 0.9808, 0.9891], ["Ge", 0.4877, 0.7175, 0.9956], ["Ge", 0.7184, 0.5258, 0.9971], ["O", 0.1314, 0.9882, 0.8059], ["O", 0.725, 0.5773, 0.7547], ["O", 0.2507, 0.2486, 0.4859], ["Ga", 0.1678, 0.7767, 0.5937], ["O", 0.7657, 0.5738, 0.5542], ["O", 0.8704, 0.2197, 0.8293], ["O", 0.6321, 0.8331, 0.7098], ["Ga", 0.1228, 0.1124, 0.5079], ["O", 0.2008, 0.6249, 0.5767], ["Zr", 0.609, 0.1314, 0.9212], ["O", 0.2346, 0.7571, 0.6476], ["O", 0.3643, 0.4856, 0.4854], ["O", 0.9035, 0.4473, 0.7136], ["Zr", 0.9515, 0.2273, 0.606], ["Zr", 0.8922, 0.8226, 0.8283], ["Ga", 0.2377, 0.7054, 0.9304], ["O", 0.7118, 0.839, 0.8245], ["O", 0.6469, 0.3374, 0.7969], ["Ga", 0.788, 0.1715, 0.5337], ["O", 0.9997, 0.9951, 0.4952], ["O", 0.2746, 0.6445, 0.7157], ["Ga", 0.1382, 0.8529, 0.7716], ["O", 0.9559, 0.9378, 0.877], ["Ga", 0.6161, 0.5544, 0.6476], ["Zr", 0.3046, 0.8765, 0.6918], ["Zr", 0.4155, 0.6966, 0.6137], ["O", 0.2247, 0.5678, 0.9044], ["Zr", 0.8993, 0.9392, 0.6076], ["Ga", 0.9761, 0.3449, 0.8402], ["O", 0.8364, 0.7935, 0.7569], ["O", 0.9651, 0.4692, 0.4795], ["O", 0.9931, 0.2395, 0.8944], ["O", 0.7439, 0.4528, 0.9485], ["O", 0.8495, 0.637, 0.8199], ["Ga", 0.6533, 0.9284, 0.5607], ["O", 0.0409, 0.6217, 0.6418], ["O", 0.8075, 0.2941, 0.5716], ["Zr", 0.1003, 0.2943, 0.7584], ["Zr", 0.5527, 0.9377, 0.8428], ["Ga", 0.3387, 0.3499, 0.5175], ["O", 0.7512, 0.0431, 0.9388], ["O", 0.5285, 0.3009, 0.9415], ["Ga", 0.0587, 0.3842, 0.5179], ["Zr", 0.9083, 0.5774, 0.7659], ["O", 0.5653, 0.1639, 0.6264], ["O", 0.935, 0.3339, 0.9704], ["O", 0.0941, 0.2351, 0.6946], ["O", 0.1143, 0.1192, 0.4481], ["Ga", 0.9037, 0.5553, 0.6694], ["Ga", 0.2827, 0.0376, 0.7918], ["O", 0.6652, 0.4197, 0.6219], ["O", 0.6405, 0.1009, 0.8521], ["O", 0.6719, 0.3121, 0.7038], ["Ga", 0.6958, 0.7909, 0.6581], ["O", 0.5436, 0.9032, 0.7787], ["Zr", 0.3697, 0.9124, 0.5284], ["O", 0.91, 0.449, 0.8796], ["O", 0.0399, 0.2323, 0.5343], ["O", 0.9215, 0.2202, 0.7465], ["Ga", 0.8394, 0.3007, 0.7072], ["O", 0.6196, 0.1178, 0.4539], ["O", 0.2073, 0.4373, 0.5388], ["Ga", 0.5168, 0.162, 0.5696], ["Zr", 0.3424, 0.4845, 0.7074], ["O", 0.9013, 0.9963, 0.8043], ["O", 0.3182, 0.8136, 0.5773], ["O", 0.9936, 0.72, 0.52], ["Ga", 0.8606, 0.0701, 0.7564], ["O", 0.4834, 0.151, 0.7512], ["Zr", 0.31, 0.9738, 0.8958], ["Ga", 0.0725, 0.0733, 0.6869], ["Ga", 0.5304, 0.6304, 0.8636], ["O", 0.7541, 0.6242, 0.667], ["O", 0.4386, 0.8479, 0.6482], ["O", 0.7671, 0.6797, 0.4863], ["O", 0.2442, 0.8233, 0.8913], ["O", 0.1626, 0.0785, 0.8851], ["O", 0.8583, 0.8433, 0.661], ["O", 0.2931, 0.9006, 0.7557], ["O", 0.117, 0.3039, 0.6111], ["O", 0.3464, 0.4409, 0.975], ["O", 0.2308, 0.0331, 0.6809], ["Ga", 0.6091, 0.4308, 0.9139], ["O", 0.4902, 0.4294, 0.7444], ["Ga", 0.9425, 0.8449, 0.9236], ["O", 0.5543, 0.8213, 0.5389], ["O", 0.8278, 0.2307, 0.6546], ["O", 0.866, 0.8722, 0.4551], ["O", 0.0358, 0.7518, 0.7947], ["O", 0.2118, 0.4132, 0.741], ["O", 0.4955, 0.008, 0.9032], ["Ga", 0.2976, 0.5976, 0.5265], ["O", 0.8138, 0.2316, 0.4838], ["O", 0.8791, 0.8743, 0.9744], ["O", 0.1144, 0.8294, 0.7118], ["Ga", 0.2027, 0.3061, 0.6597], ["O", 0.1176, 0.1574, 0.9747], ["O", 0.5929, 0.477, 0.4996], ["O", 0.3807, 0.0093, 0.8342], ["O", 0.6005, 0.6157, 0.9772], ["O", 0.712, 0.2927, 0.8938], ["O", 0.9661, 0.9942, 0.7203], ["O", 0.0402, 0.8637, 0.5907], ["O", 0.5074, 0.7865, 0.8679], ["O", 0.4557, 0.0189, 0.6916], ["O", 0.1387, 0.6075, 0.4534], ["Ga", 0.5734, 0.2801, 0.7479], ["O", 0.9916, 0.436, 0.7915], ["O", 0.2885, 0.7429, 0.4957], ["Zr", 0.1031, 0.4917, 0.603], ["Ga", 0.6042, 0.4949, 0.7801], ["Ga", 0.9189, 0.8559, 0.5106], ["Ga", 0.1443, 0.2138, 0.9174], ["Ga", 0.5152, 0.9939, 0.6348], ["O", 0.0948, 0.24, 0.818], ["O", 0.2206, 0.4689, 0.6557], ["Ga", 0.8273, 0.5879, 0.8736], ["O", 0.1678, 0.6247, 0.9885], ["O", 0.4541, 0.0134, 0.58], ["O", 0.5346, 0.6709, 0.4672], ["O", 0.4401, 0.9685, 0.4765], ["O", 0.672, 0.5518, 0.8774], ["Zr", 0.6642, 0.7607, 0.7698], ["O", 0.2946, 0.007, 0.9557], ["Ga", 0.5752, 0.9997, 0.7341], ["O", 0.65, 0.0899, 0.545], ["O", 0.8745, 0.735, 0.8889], ["O", 0.4405, 0.6108, 0.558], ["O", 0.8107, 0.8788, 0.554], ["Ga", 0.1354, 0.6731, 0.6869], ["O", 0.7103, 0.0841, 0.7396], ["O", 0.2678, 0.3018, 0.9063], ["O", 0.3499, 0.2828, 0.6815], ["O", 0.9199, 0.4373, 0.6271], ["O", 0.6687, 0.93, 0.621], ["Ga", 0.8642, 0.3405, 0.9206], ["O", 0.2341, 0.0157, 0.5285], ["O", 0.0005, 0.0724, 0.6362], ["Ga", 0.3203, 0.4487, 0.9177], ["O", 0.2437, 0.1584, 0.756], ["Ga", 0.9364, 0.8293, 0.712], ["O", 0.5972, 0.6984, 0.6188], ["Ga", 0.8007, 0.4485, 0.5863], ["Ga", 0.3552, 0.1483, 0.7128], ["Zr", 0.6072, 0.6398, 0.5232], ["O", 0.9798, 0.4814, 0.5557], ["Ga", 0.7149, 0.2364, 0.8377], ["O", 0.3853, 0.7407, 0.9566], ["Ga", 0.6682, 0.2707, 0.647], ["O", 0.4675, 0.4962, 0.8924], ["O", 0.5821, 0.1243, 0.9841], ["Zr", 0.0138, 0.0863, 0.8456], ["O", 0.9771, 0.6577, 0.7133], ["O", 0.5507, 0.628, 0.805], ["Ga", 0.897, 0.5949, 0.5175], ["O", 0.0735, 0.7736, 0.9468], ["O", 0.4395, 0.2867, 0.5528], ["O", 0.4571, 0.5586, 0.6604], ["O", 0.8838, 0.0904, 0.5719]]}, "definitions": "The barrier for holes is the channel's valence edge less the insulator's, and that for electrons is the insulator's conduction edge less the channel's. By our own rule, the glass's valence edge passes over one filled level for every 20 anions, which in oxides usually puts it 0.2 to 0.7 eV under the highest, and with nitrogen can put it further. Its conduction edge passes over up to as many empty levels that are spread over fewer than ten atoms.", "run_times": ["r²SCAN and HSE06 on the channel's crystal in our DFT code (8 atoms): 44 s on 16 vCPUs (Intel Xeon).", "melt, quench and vibrations of the glass with PET-MAD, 6 runs (114 atoms): 2,698 to 2,878 s each on 4 vCPUs (AMD EPYC).", "r²SCAN relaxation of the glass in our DFT code, 6 runs (114 atoms): 90 to 799 s each on 16 vCPUs (AMD EPYC, Intel Xeon).", "levels of the glass in our DFT code, once with HSE06 and twice with dielectric-dependent PBE0, 6 runs (114 atoms): 331 to 737 s each on 16 vCPUs (AMD EPYC, Intel Xeon).", "melt and quench of the insulator on the channel with PET-MAD, 10 runs (247 atoms): 568 to 1,208 s each on 16 vCPUs (AMD EPYC, Intel Xeon).", "r²SCAN relaxation of the stack in our DFT code, 10 runs (247 atoms): 283 to 828 s each on 16 vCPUs (Intel Xeon)."]}